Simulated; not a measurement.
{"formula": "Na2SrGeS4", "space_group": "R3c", "property": "relaxed structure and ground state", "method": {"name": "BLYP", "program": "dft", "in_general": "The crystal is relaxed with density functional theory in a plane-wave PAW code, using BLYP, a GGA functional, with spin. DFT starts from a learned potential's guess (PET-MAD or PET-OMat) where that lies near the starting structure, and from the starting structure too where the guess goes far. A few collinear magnetic orders are tried wherever a moment survives, and the relaxation keeps the starting symmetry unless such an order lowers it. All this is at 0 K, for perfectly ordered crystals, without zero-point energy, spin–orbit coupling, a Hubbard U or long-range dispersion forces."}, "values": {"volume_Å3_per_atom": 25.43, "density_g_per_cm3": 2.73, "formation_energy_eV_per_atom": -1.252, "band_gap_eV": 2.35, "least_direct_gap_eV": 2.35, "magnetic_order": "none"}, "structure": {"cell": {"a": 24.334, "c": 7.142}, "sites": [["Na", "18b", 0.0076, 0.4644, 0.0346], ["Na", "18b", 0.069, 0.3579, 0.8333], ["Sr", "18b", 0.1448, 0.0122, 0.3001], ["Ge", "18b", 0.0012, 0.192, 0.8026], ["S", "18b", 0.0017, 0.2521, 0.5563], ["S", "18b", 0.0099, 0.1081, 0.7045], ["S", "18b", 0.0734, 0.2554, 1.0165], ["S", "18b", 0.1851, 0.4276, 0.6342]], "relaxed_in": "BLYP", "starting_structure": "a measured one from the Crystallography Open Database", "before_relaxation": {"space_group": "R3c", "cell": {"a": 23.543, "c": 6.946}, "sites": [["Na", "18b", 0.0043, 0.465, 0], ["Na", "18b", 0.0636, 0.3544, 0.8247], ["Sr", "18b", 0.1475, 0.0087, 0.2852], ["Ge", "18b", 0.0008, 0.1892, 0.7867], ["S", "18b", 0.0023, 0.2504, 0.5418], ["S", "18b", 0.0067, 0.1022, 0.6912], ["S", "18b", 0.0779, 0.2486, 0.9951], ["S", "18b", 0.1849, 0.4273, 0.6203]]}}, "measured": ["Measured at an unlisted temperature: a = 23.543 Å and c = 6.946 Å (Wu et al., Chemical Science, 2019; COD 1550650). The relaxed volume is 9.8% larger. In the measured cell, the relaxed fractional coordinates put every atom within 0.24 Å of its measured place. One Na atom's 2 nearest Na in the measured crystal lie at a mean of 3.26 Å, and in the relaxed one the same atoms lie at a mean of 3.49 Å. Either the calculation or the measurement may be at fault, since published coordinates are often much less sure than the cell."], "notes_on_the_results": {"notes": ["Relaxed Na₂SrGeS₄: space group R3c, 48 atoms in the primitive cell, 25.43 Å³ per atom, 2.73 g/cm³", "Neighbours: Na1 has 6 S at 2.88 to 3.18 Å [NaS₆ octahedron, uneven bonds, angles 76 to 99°]. Na2 has 6 S at 2.84 to 3.45 Å. Sr has 7 S at 3.05 to 3.34 Å. Ge has 4 S (1 at 2.26, 2 at 2.27 and 1 at 2.28 Å) [GeS₄ tetrahedron, angles 103 to 116°]. S1 has 1 Ge at 2.28 Å, 5 Na (4 at 2.92 to 3.07 and 1 at 3.45 Å) and 1 Sr at 3.31 Å. S2 has 1 Ge at 2.27 Å and 3 Sr (1 at 3.05, 1 at 3.10 and 1 at 3.14 Å). S3 has 1 Ge at 2.26 Å, 4 Na at 2.87 to 3.17 Å and 1 Sr at 3.34 Å. S4 has 1 Ge at 2.27 Å, 3 Na (1 at 2.84, 1 at 2.88 and 1 at 3.18 Å) and 2 Sr at 3.17 and 3.19 Å. The shortest Na–Na distance is 3.49 Å, Na–Ge 3.52 Å, Na–Sr 3.78 Å and Sr–Ge 3.79 Å.", "DFT ends in this structure both from the starting structure and from a learned potential's guess.", "Formation energy: −1.252 eV per atom, from bcc Na (space group Im-3m), fcc Sr (space group Fm-3m), Ge (space group Fd-3m) and orthorhombic S₈ (space group Fddd).", "Magnetism: no moments survive from a start with parallel spins.", "Band gap (BLYP): 2.35 eV, direct, at Γ."]}, "run_times": {"this_calculation": ["The learned potential PET-MAD, first guess at the structure, which DFT may not use (48 atoms): 16 s on 4 vCPUs (Intel Xeon).", "BLYP single point, 2 runs (48 atoms, 8 k-points, spin-polarised): 55 to 56 s each on 4 vCPUs (AMD EPYC).", "BLYP single point (48 atoms, 54 k-points): 83 s on 16 vCPUs (Intel Xeon).", "BLYP relaxation, 2 runs (48 atoms): 52 s (8 k-points, 7 steps) and 62 s (7 k-points, 6 steps) on 16 vCPUs (Intel Xeon).", "BLYP single point with band energies (48 atoms, 8 k-points, bands at 26 k-points): 42 s on 16 vCPUs (AMD EPYC).", "BLYP single point with band energies (48 atoms, 8 k-points, bands at 3 k-points): 59 s on 4 vCPUs (Intel Xeon).", "Together these used 76 vCPU-minutes."]}}